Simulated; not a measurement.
{"formula": "ZrCrSi", "space_group": "I4/mmm", "property": "relaxed structure and formation energy", "method": {"name": "r²SCAN", "program": "dft", "known_error": "On magnetic metals in our tests, it missed measured formation enthalpies by 0.08 eV per atom and volumes by 2% on average. Its competing phases and elements may have used any of our builds. Put on one zero, their energies agreed within 0.13 meV per atom in nine of ten, but about one magnetic run in fifty ended in another state."}, "notes": ["A learned potential took the relaxation's first steps, and DFT finished it. No distortion of lower symmetry was looked for, except any that an order of spins or orbitals brings, so the crystal may be unstable against one.", "The hull is built from a list of measured and predicted phases of these elements, in the same method. Most of those were relaxed by a learned potential and then loosely by DFT, which in a few left the potential's cell as it was.", "In our tests the cohesive energies of 22 transition metals missed by 0.4 eV per atom on average, and a compound carries its elements' errors in proportion.", "The states at the Fermi level are averaged over about 0.1 eV.", "The formation energy is relative to ω-Zr (lower in r²SCAN than its usual form), antiferromagnetic bcc Cr and diamond Si.", "r²SCAN puts the magnetic metals Cr, Fe and Co too low in energy beside many of their compounds, so one that has been made can seem unstable, most of all where that element is among its competing phases. In our tests, the formation energies of CoSb, Co₂P, Zr₂Co, HfCo₂, FeGe, FeSi and Cr₃Si lay about 0.1 to 0.2 eV per atom above measured ones, but those of Pt's alloys with Cr or Fe (CrPt₃, FePt, FePt₃ and Fe₃Pt) lay about as far below.", "r²SCAN can give a metal moments that are too large, or that the real one lacks, and can choose the wrong order.", "r²SCAN's large moments on Cr made several metals' volumes over 5% too large in our tests."], "values": {"formation_energy_eV_per_atom": -0.643, "energy_above_hull_meV_per_atom": 15, "cohesive_energy_eV_per_atom": 5.26, "band_gap_eV": 0.0, "states_at_fermi_level_per_eV_per_atom": 0.44, "unenhanced_sommerfeld_coefficient_mJ_per_K2_per_mol_of_atoms": 1.04, "density_g_per_cm3": 5.73, "volume_Å3_per_atom": 16.55, "magnetic_order": "antiferromagnetic", "kind_of_order_is_decided_in_this_method": true, "net_moment_μB_per_formula_unit": 0.0, "dimensions_of_bonding": 3, "is_polar": false, "nearest_neighbours_Å": {"Cr–Si": 2.58, "Zr–Si": 2.75}, "neighbours": {"Zr": "5 Si (4 at 2.75 and 1 at 2.81 Å), 4 Cr at 3.12 Å and 8 Zr (4 at 3.37 and 4 at 3.75 Å)", "Cr": "4 Si at 2.58 Å, 4 Cr at 2.65 Å and 4 Zr at 3.12 Å [cuboctahedron]", "Si": "4 Cr at 2.58 Å and 5 Zr (4 at 2.75 and 1 at 2.81 Å)"}, "shortest_distances_of_other_pairs_Å": {"Si–Si": 3.54}, "lowest_mixture_of_other_formulas": [{"formula": "ZrSi", "space_group": "Cmcm", "share_of_atoms": 0.667, "formation_energy_eV_per_atom": -0.98, "structure_is_from": "the Materials Project"}, {"formula": "Cr", "share_of_atoms": 0.333}], "energy_above_that_mixture_meV_per_atom": 10}, "structure": {"cell": {"a": 3.746, "c": 14.154}, "sites": [["Zr", "4e", 0, 0, 0.1765], ["Cr", "4c", 0, 0.5, 0], ["Si", "4e", 0, 0, 0.375]], "relaxed_in": "r²SCAN", "before_relaxation": {"source": "a calculated one from the Alexandria database", "space_group": "I4/mmm", "cell": {"a": 3.719, "c": 13.985}, "sites": [["Zr", "4e", 0, 0, 0.1742], ["Cr", "4c", 0, 0.5, 0], ["Si", "4e", 0, 0, 0.3776]]}}, "notes_on_the_results": {"notes": ["The crystal lies 15 meV per atom above another structure of this formula, one built by analogy with a form of ZrVSi, in space group P4/nmm. That structure has a formation energy of −0.658 eV per atom and 16.6 Å³ per atom, and is listed with 6 atoms in its primitive cell. On its own mesh of k-points, that structure's gap is zero in r²SCAN.", "Another structure of this formula, one from the Materials Project in space group Pnma, lies 11 meV per atom above the crystal."]}, "run_times": {"relaxation_and_ground_state": ["The learned potential PET-OMat, first guess at the structure, which DFT may not use (6 atoms): 11 s on 4 vCPUs (AMD EPYC).", "r²SCAN single point, 24 runs: from 8 s (6 atoms, 400 k-points, light settings) to 1.8 min (12 atoms, 200 k-points, spin-polarised, light settings) on 4 vCPUs (Intel Xeon), summing to 8.6 min.", "r²SCAN single point, 9 runs (spin-polarised): from 8 s (6 atoms, 1,125 k-points) to 31 s (12 atoms, 525 k-points) on 16 vCPUs, summing to 3.0 min.", "r²SCAN relaxation, 9 runs (spin-polarised): from 7 s (6 atoms, 400 k-points, 6 steps) to 31 s (12 atoms, 200 k-points, 6 steps) on 16 vCPUs, summing to 2.6 min.", "r²SCAN single point with band energies (6 atoms, 1,125 k-points, bands at 391 k-points, spin-polarised): 17 s on 16 vCPUs (Intel Xeon).", "Together these used 2.2 vCPU-hours."]}}